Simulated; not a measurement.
{"formula": "K5GaSn2", "space_group": "P2_1/m", "property": "Mössbauer parameters", "of": {"nucleus": "119Sn"}, "method": {"name": "r²SCAN", "program": "dft", "known_error": "In our tests its isomer shifts missed 27 measured ones by 0.12 mm/s on average, and its splittings were typically a quarter off, and too large for tin(II)."}, "notes": ["The parameters are for atoms at rest. Velocities are for the γ ray of 23.87 keV. The splitting has the sign of eQVzz, for the excited level's tabulated quadrupole moment Q of −132 mb (Stone, IAEA, INDC(NDS)-0833, 2021). A site's number counts its element's sites in the structure's order.", "The isomer shift is against CaSnO₃ or SnO₂, from the density at the nucleus by a straight line that is fitted to the measured shifts of 27 sites. How well it ranks similar crystals hasn't been tested.", "Spin–orbit coupling is left out, which can move the gradients at and beside Sn. In our tests it moved some heavy elements' by next to nothing, and Bi's in Bi₂Se₃ by over half."], "caution": "The crystal's structure or ground state is in some doubt; see the notes after the results.", "values": {"sites": {"Sn1": {"isomer_shift_mm_per_s": 2.06, "quadrupole_splitting_mm_per_s": -0.26, "Vzz_1e21_V_per_m2": 3.09, "asymmetry": 0.1, "Vzz_axis": "at 14° to its shortest bond (to Ga)"}, "Sn2": {"isomer_shift_mm_per_s": 2.06, "quadrupole_splitting_mm_per_s": -0.45, "Vzz_1e21_V_per_m2": 4.95, "asymmetry": 0.75, "Vzz_axis": "at 19° to its shortest bond (to Ga)"}}, "mean_isomer_shift_mm_per_s": 2.06}, "structure": {"cell": {"a": 6.403, "b": 10.92, "c": 9.879, "beta": 100.8}, "sites": [["K", "2e", 0.049, 0.25, 0.4939], ["K", "4f", 0.1919, 0.5818, 0.8945], ["K", "4f", 0.4024, 0.5781, 0.3064], ["Ga", "2e", 0.3081, 0.25, 0.1041], ["Sn", "2e", 0.1236, 0.25, 0.8533], ["Sn", "2e", 0.5111, 0.25, 0.3507]], "relaxed_in": "r²SCAN", "starting_structure": "a guess, made by putting other elements into another crystal's structure, and relaxing or resizing it with learned potentials"}, "ground_state": {"method": "r²SCAN", "program": "dft", "energy_above_hull_meV_per_atom": 0, "magnetic_order": "none"}, "notes_on_the_results": {"notes": ["By Löwdin's projections, Sn1's valence shell holds 1.56 s and 3.60 p electrons, of which the p orbital along the axis of Vzz holds 1.06 electrons, and the two across it 1.27 each on average; Sn2's valence shell holds 1.55 s and 3.64 p electrons, of which the p orbital along the axis of Vzz holds 1.07 electrons, and the two across it 1.28 each on average. These counts move charge from anions to cations, so they compare only between sites with like neighbours, and to about 0.03 electron. In our tests such counts followed large changes of a gradient, but not always those of about 10%. In a few test crystals an s electron was worth about +3.6 mm/s of shift, and a p electron −0.4.", "The remaining notes are on the crystal's structure and ground state.", "In r²SCAN, a gap as narrow as this crystal's is often half the real one, or less."]}, "run_times": {"this_property": ["r²SCAN single point with electric field gradients (16 atoms, 60 k-points): 16 s on 16 vCPUs (Intel Xeon).", "r²SCAN single point (16 atoms, 60 k-points): 27 s on 16 vCPUs (Intel Xeon).", "Together these used 11 vCPU-minutes."]}}